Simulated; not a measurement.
{"formula": "Sr2LaSbO6", "space_group": "Fm-3m", "property": "band gap", "method": {"name": "HSE06, without phonons or spin–orbit coupling, but for the values that name the coupling", "program": "dft", "known_error": "In our tests on crystals other than halides to which it gave 4 to 6 eV, HSE06 missed 14 measured band gaps by 0.4 eV on average, nearly always too narrow, and 28 edges of absorption by as much, either way."}, "notes": ["The change that spin–orbit coupling makes to the gap is from HSE06 made self-consistent with it."], "caution": "The crystal's structure or ground state is in some doubt; see the notes after the results.", "structure": {"cell": {"a": 8.568}, "sites": [["Sr", "8c", 0.25, 0.25, 0.25], ["La", "4a", 0, 0, 0], ["Sb", "4b", 0.5, 0.5, 0.5], ["O", "24e", 0.2699, 0, 0]], "relaxed_in": "r²SCAN", "starting_structure": "a calculated one from the Materials Project"}, "values": {"band_gap_eV": 5.09, "gap_type": "direct", "valence_top_at": "Γ", "conduction_bottom_at": "Γ", "least_direct_gap_eV": 5.09, "band_gap_with_spin_orbit_eV": 5.09, "least_direct_gap_with_spin_orbit_eV": 5.09}, "ground_state": {"method": "r²SCAN", "program": "dft", "energy_above_hull_meV_per_atom": 104, "band_gap_eV": 4.29, "band_gap_with_spin_orbit_eV": 4.29, "magnetic_order": "none"}, "notes_on_the_results": {"notes": ["The remaining notes are on the crystal's structure and ground state.", "The crystal lies 104 meV per atom above another structure of this formula, one from the Materials Project in space group P2_1/c."]}, "run_times": {"this_property": ["HSE06 single point with band energies (10 atoms, 3×3×3 k-mesh, bands at 3 k-points): 4 s on 16 vCPUs (AMD EPYC).", "HSE06 single point (10 atoms, 3×3×3 k-mesh): 3 s on 16 vCPUs (AMD EPYC).", "HSE06+SOC single point (10 atoms, 3×3×3 k-mesh): 17 s on 16 vCPUs (AMD EPYC).", "Together these used 6.4 vCPU-minutes."]}}